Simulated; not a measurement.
{"formula": "SmRu2Ge2", "space_group": "I4/mmm", "property": "orbital make-up of the electronic states", "method": {"name": "r²SCAN, with Löwdin's projections of the states", "program": "our DFT code", "known_error": "In our tests on 61 crystals, our DFT code and VASP agreed within 0.05 eV on a centre and 1 point on a share nine times in ten, but another choice of orbitals often changes a share by 10 to 60% of itself, and typically moves a centre by 0.1 eV, or by 0.3 for an early metal's d and 0.7 for a metal's p."}, "notes": ["Our DFT code projects the states on free atoms' orbitals, made orthogonal by Löwdin's method, and our own script averages over energy, so counts and shares are approximate.", "A shell's centre is the mean energy of the middle 80% of its filled states, over all its element's atoms, and its marks are the means around their 10% and 90% points. Its count includes its share of the bonds, so a formally empty shell has one too.", "Energies are from the Fermi level, and states are counted down to −12 eV, or −17 for Sm 5d, Ge 4s and Ge 4p. A shell may have gaps between its marks, so its centre is a mean and needn't be a level. Weight in a distant band can pull a mark far out, and the centre too.", "Densities of states are of both spins, and are converged to about 5%, except beside narrow peaks and in dips. Those at the Fermi level are averaged over about 0.1 eV, so beside a steep edge they take in its tail.", "The rest of the states lies in shells that aren't named, such as most elements' outer s, or in no orbital, as between the atoms. Most metals' empty p shells aren't projected on, so their neighbours' counts and shares take in part of that weight.", "The d shell of Sm is wide enough to take in part of the neighbours' states, so its weight in the filled states and at the Fermi level can be too high.", "The remaining notes are on the crystal's structure and ground state.", "Sm is calculated as trivalent, with its 4f electrons held in the core, so their moment and levels are left out. Its PAW file is pslibrary's, regenerated with an added f projector that was set by agreement with VASP."], "values": {"filled_shells": {"Sm 5d": {"electrons_per_atom": 2.0, "centre_eV": -2.59, "lower_mark_eV": -7.4, "upper_mark_eV": -0.4}, "Ru 4d": {"electrons_per_atom": 7.5, "centre_eV": -2.21, "lower_mark_eV": -4.6, "upper_mark_eV": -0.6}, "Ge 4s": {"electrons_per_atom": 1.3, "centre_eV": -9.27, "lower_mark_eV": -10.5, "upper_mark_eV": -5.5}, "Ge 4p": {"electrons_per_atom": 2.8, "centre_eV": -3.45, "lower_mark_eV": -5.7, "upper_mark_eV": -1.2}}, "states_at_the_fermi_level_per_eV_per_atom": 0.43, "mean_states_per_eV_per_atom_in_ranges_from_the_fermi_level": {"−1.5 to 0 eV": 0.93, "−0.3 to 0 eV": 0.57, "0 to 0.3 eV": 0.41, "0 to 1.5 eV": 0.4}, "shares_at_the_fermi_level_percent": {"Ru 4d": 51, "Sm 5d": 25, "Ge 4p": 15, "Ge 4s": 3, "the rest": 7}, "states_at_the_fermi_level_per_eV_per_atom_of_its_element": {"Sm 5d": 0.52, "Ru 4d": 0.54, "Ge 4s": 0.027, "Ge 4p": 0.16}}, "structure": {"cell": {"a": 4.259, "c": 9.913}, "sites": [["Sm", "2a", 0, 0, 0], ["Ru", "4d", 0, 0.5, 0.25], ["Ge", "4e", 0, 0, 0.3675]], "relaxed_in": "r²SCAN", "starting_structure": "a measured one from the Crystallography Open Database"}, "ground_state": {"method": "r²SCAN", "program": "our DFT code", "energy_above_hull_meV_per_atom": 0, "magnetic_order_without_4f_moments": "none"}, "notes_on_the_results": {"notes": ["Within 1.5 eV of the Fermi level the density of states, per eV and atom and averaged over about 0.1 eV, is highest (1.26) at −1.40 eV. It stays above half of that from −2.23 to −0.53 eV. Within 1.5 eV of the Fermi level it is lowest (0.30) at +0.80 eV."]}, "run_times": {"this_property": ["Our DFT code, r²SCAN single point with density of states (5 atoms, 9×9×9 k-mesh, 17×17×17 k-mesh for the density of states): 37 s on 4 vCPUs (AMD EPYC)."]}}